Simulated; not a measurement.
{"material": "amorphous SiO₂/largely crystalline HfO₂ with an oxide layer of 75% Po and 25% Ga", "family": "dipole layers between amorphous silica and largely crystalline hafnia", "design": {"dopant": "Po", "codopant": "Ga", "share": 25}, "added_cations_1e14_per_cm2": {"Ga": 1.81, "Po": 5.44}, "method": "Learned potentials made this structure. NEP89 quenched the two films, and PET-MAD relaxed them, and then, with every mass set to 25 u, melted the middle of the stack at 5000 K, held it at 3200 K for 4.5 ps, cooled it to 1400 K in 9 ps and then to 100 K, and relaxed it. r²SCAN at 500 eV (PAW, Γ point, dipole correction) then relaxed it for up to 12 steps, towards 0.12 eV/Å. Atoms tagged 0 stayed where the potentials put them, and those tagged 2 moved as one body. The undoped stacks' and crystalline oxides' values were calculated beforehand in the DFT code, with the same PAW files. A threshold shift is the vacuum step of a blank, which is the same stack with a layer of HfO₂, less this stack's.", "check_against_measurements": "This method missed its check: for six elements, differences between mean shifts were 0.32 V off, where 0.25 was allowed and predicting no change gives 0.44. That supports a large change's direction, and not its size. The other quantities are unchecked. No measured shift was compared for Ga. No measured shift was compared for Po.", "limits": "There is no silicon channel, gate metal or fixed charge, and the layer was put at the interface by hand. The potentials have no explicit long-range electrostatics. PET-MAD's energies favour large dipoles more than r²SCAN's do, so it probably exaggerates differences between layers. The slab's free faces can set its gap. The melt's height is fixed by an assumed volume for each oxide, which the added thickness mostly repeats.", "note": "This is one small glass. Its step scatters from glass to glass by 0.6 to 1.2 V, depending on the layer, so only the mean of many is a prediction. A state's shares are as the DFT code divides it among the atoms, and another division would give other shares.", "zero_of_the_shifts": "The blank only adds HfO₂ to HfO₂, which should shift nothing, yet its vacuum step lies 0.26 ± 0.05 V from that of the stack with no layer, for an unknown cause. So the zero of these shifts is unsure by about that much, and those from the blank were mostly more negative than the measured ones.", "threshold_shift_of_all_cells_V": {"mean": -0.705, "standard_error": 0.066, "cells": 123, "mean_from_the_stack_with_no_layer": -0.446}, "r2SCAN": {"vacuum_step_hafnia_less_silica_eV": 0.214, "slab_gap_eV": 2.372, "highest_filled_state_shares": {"O": 0.94, "Si": 0.0, "Hf": 0.06, "Po": 0.0, "Ga": 0.0}, "lowest_empty_state_shares": {"O": 0.49, "Si": 0.04, "Hf": 0.02, "Po": 0.45, "Ga": 0.01}, "threshold_shift_V": -1.798, "largest_force_left_eV_per_angstrom": 0.082, "dopants": {"Ga": {"effective_coordination_number": 4.47, "oxygen_bond_angstrom": 1.918, "share_of_its_oxygens_on_Si": 0.11, "share_of_its_oxygens_on_Hf": 0.67}, "Po": {"effective_coordination_number": 3.88, "oxygen_bond_angstrom": 2.1, "share_of_its_oxygens_on_Si": 0.41, "share_of_its_oxygens_on_Hf": 0.59}}, "Si_O_Si_bridges": 41, "oxygens_on_one_Si": 14, "O_O_bonds": 0}, "structure_from_the_learned_potentials": {"cell_angstrom": [10.5, 10.5, 29.0], "elements": "O O Si O O O O Si O O O Si O O O Si O Si Si O O O O O O O Si O Si Si O O O Si O O Si O Si O Si O O O O Si O O Si O Si O O O O Si O O Si O O Si Si O O Si Si O Si Si O O O Hf O Hf O Hf Hf Hf Hf Hf O O O O O Hf O O O O O O O Hf O Hf O Hf O Hf O O Hf O Hf O Hf O O O Hf O O O O Hf O O O O O Hf O Hf Hf O O O Hf O Hf O O O O Hf O Hf O O O O O O O Po O O O Po O Po Ga O O O O Ga O Po O O Po Po O", "tags": "01110110011110011111010011011001010100000110011000001100011110110000110111122212122222121112121122212221112212111122212212121121121111112222212111111111111111111111111", "positions_angstrom": [[8.967, 6.445, 8.066], [2.315, 5.554, 15.131], [0.776, 6.002, 14.906], [4.95, 6.904, 9.51], [9.405, 0.626, 7.952], [2.601, 2.002, 17.778], [8.988, 4.285, 9.995], [9.169, 3.607, 6.197], [5.308, 5.463, 5.238], [8.359, 5.735, 12.494], [6.014, 6.523, 11.907], [4.688, 6.907, 11.096], [0.573, 6.619, 13.372], [7.286, 8.563, 7.83], [1.901, 3.538, 7.479], [4.227, 9.966, 12.0], [5.302, 0.394, 11.2], [2.069, 4.362, 8.867], [9.649, 0.146, 9.451], [2.729, 9.368, 9.437], [4.008, 9.13, 7.319], [3.692, 4.64, 8.911], [6.119, 5.39, 7.671], [0.86, 5.498, 8.739], [4.322, 2.822, 10.819], [8.924, 1.342, 10.301], [3.455, 10.267, 8.314], [8.301, 3.036, 12.119], [1.76, 9.723, 10.676], [6.698, 5.622, 6.119], [3.082, 10.198, 5.157], [0.612, 0.194, 10.121], [2.336, 0.606, 7.49], [7.596, 6.93, 11.748], [7.866, 4.524, 5.772], [4.453, 10.217, 13.572], [9.377, 0.523, 6.325], [7.292, 7.122, 5.763], [1.704, 3.716, 5.876], [3.676, 7.601, 5.023], [1.979, 0.696, 5.895], [2.722, 0.036, 11.696], [3.292, 2.848, 15.636], [3.804, 6.419, 7.203], [4.608, 0.813, 8.837], [3.306, 3.995, 11.353], [6.691, 2.452, 9.941], [8.884, 2.026, 5.873], [8.414, 7.812, 8.74], [9.402, 3.874, 7.782], [4.685, 5.792, 8.394], [0.396, 0.261, 5.748], [1.961, 3.798, 10.402], [3.162, 3.797, 12.969], [2.661, 4.949, 5.313], [9.754, 5.168, 8.687], [0.123, 4.007, 5.515], [2.398, 0.398, 15.594], [8.244, 2.849, 10.487], [7.129, 6.102, 14.926], [7.837, 7.198, 10.161], [7.172, 8.71, 6.196], [2.084, 1.854, 16.203], [3.676, 5.645, 11.379], [8.358, 9.813, 5.827], [4.127, 9.036, 5.702], [3.829, 6.07, 5.62], [2.122, 2.226, 5.32], [1.043, 8.139, 13.03], [5.256, 1.65, 10.151], [5.762, 9.239, 5.53], [9.352, 9.028, 9.32], [7.41, 4.35, 20.287], [9.016, 0.971, 19.592], [4.907, 4.928, 16.018], [3.874, 9.436, 22.442], [0.372, 5.554, 23.922], [2.121, 1.599, 23.545], [9.67, 3.715, 16.707], [7.37, 4.192, 22.452], [5.532, 5.797, 19.869], [2.122, 6.851, 23.55], [9.112, 5.602, 21.97], [7.374, 8.0, 23.977], [9.11, 0.351, 21.959], [0.372, 7.997, 23.973], [4.097, 9.752, 20.34], [0.372, 4.188, 22.447], [7.165, 9.421, 20.391], [2.893, 4.767, 18.08], [5.258, 8.692, 15.572], [5.625, 8.321, 22.161], [10.378, 9.149, 13.592], [2.121, 5.601, 21.967], [8.244, 3.166, 14.826], [6.579, 6.112, 16.856], [7.369, 2.747, 23.975], [7.371, 9.438, 22.442], [9.118, 3.075, 22.158], [9.179, 5.344, 19.399], [9.121, 8.321, 22.158], [0.371, 9.437, 22.444], [7.366, 0.305, 23.916], [7.519, 8.073, 16.975], [6.478, 9.955, 16.509], [0.407, 4.703, 20.406], [9.118, 1.601, 23.544], [5.62, 3.075, 22.161], [3.766, 8.364, 18.792], [5.623, 5.604, 21.969], [7.595, 0.016, 18.188], [5.125, 9.789, 18.053], [3.402, 9.237, 15.216], [7.283, 1.647, 20.326], [3.873, 0.302, 23.915], [2.123, 3.072, 22.156], [0.372, 2.745, 23.968], [8.128, 8.464, 18.911], [5.619, 0.352, 21.957], [3.872, 7.996, 23.972], [7.397, 6.728, 19.632], [2.122, 8.322, 22.158], [1.823, 7.345, 18.998], [5.623, 6.851, 23.555], [5.218, 7.029, 18.151], [4.163, 3.511, 17.46], [5.62, 1.598, 23.545], [8.196, 5.101, 17.436], [3.927, 4.361, 20.374], [0.364, 0.304, 23.915], [5.808, 0.319, 19.731], [5.708, 1.276, 15.848], [2.232, 5.48, 19.794], [5.85, 4.51, 18.233], [0.391, 1.671, 19.842], [2.05, 9.918, 18.829], [7.369, 5.555, 23.932], [9.121, 6.852, 23.554], [3.869, 2.744, 23.975], [3.872, 4.188, 22.449], [2.119, 0.349, 21.962], [2.771, 8.339, 16.897], [3.872, 5.554, 23.924], [8.093, 10.066, 15.047], [6.76, 1.146, 13.246], [3.861, 6.916, 20.234], [5.813, 3.933, 13.635], [8.709, 8.194, 14.46], [0.346, 7.262, 15.875], [2.465, 8.31, 13.768], [8.606, 2.572, 18.241], [2.313, 1.171, 19.742], [5.259, 2.091, 18.721], [5.006, 1.91, 14.068], [7.577, 4.686, 13.795], [0.109, 4.688, 18.027], [10.21, 4.841, 15.1], [7.864, 8.338, 12.566], [9.77, 9.621, 19.365], [6.916, 3.042, 19.037], [0.538, 2.262, 16.112], [0.717, 8.411, 17.684], [9.725, 7.168, 18.737], [4.28, 8.392, 11.577], [8.642, 1.582, 13.616], [4.129, 5.368, 14.159], [1.193, 8.399, 11.421]]}, "structure_after_r2SCAN": {"cell_angstrom": [10.5, 10.5, 29.0], "elements": "O O Si O O O O Si O O O Si O O O Si O Si Si O O O O O O O Si O Si Si O O O Si O O Si O Si O Si O O O O Si O O Si O Si O O O O Si O O Si O O Si Si O O Si Si O Si Si O O O Hf O Hf O Hf Hf Hf Hf Hf O O O O O Hf O O O O O O O Hf O Hf O Hf O Hf O O Hf O Hf O Hf O O O Hf O O O O Hf O O O O O Hf O Hf Hf O O O Hf O Hf O O O O Hf O Hf O O O O O O O Po O O O Po O Po Ga O O O O Ga O Po O O Po Po O", "tags": "01110110011110011111010011011001010100000110011000001100011110110000110111122212122222121112121122212221112212111122212212121121121111112222212111111111111111111111111", "positions_angstrom": [[8.967, 6.445, 8.066], [2.352, 5.5, 15.142], [0.815, 5.965, 14.892], [4.976, 6.878, 9.522], [9.405, 0.626, 7.952], [2.841, 1.958, 17.752], [9.001, 4.28, 9.989], [9.169, 3.607, 6.197], [5.308, 5.463, 5.238], [8.392, 5.668, 12.426], [6.049, 6.549, 11.939], [4.724, 6.888, 11.112], [0.638, 6.58, 13.348], [7.286, 8.563, 7.83], [1.901, 3.538, 7.479], [4.267, 9.954, 11.97], [5.332, 0.398, 11.176], [2.07, 4.361, 8.873], [9.666, 0.137, 9.448], [2.732, 9.356, 9.423], [4.008, 9.13, 7.319], [3.69, 4.644, 8.906], [6.119, 5.39, 7.671], [0.86, 5.498, 8.739], [4.351, 2.825, 10.789], [8.948, 1.335, 10.3], [3.455, 10.267, 8.314], [8.339, 3.003, 12.123], [1.786, 9.702, 10.682], [6.698, 5.622, 6.119], [3.082, 10.198, 5.157], [0.622, 0.164, 10.137], [2.336, 0.606, 7.49], [7.643, 6.916, 11.764], [7.866, 4.524, 5.772], [4.525, 10.205, 13.528], [9.377, 0.523, 6.325], [7.292, 7.122, 5.763], [1.704, 3.716, 5.876], [3.676, 7.601, 5.023], [1.979, 0.696, 5.895], [2.76, 0.031, 11.679], [3.505, 2.88, 15.598], [3.804, 6.419, 7.203], [4.608, 0.813, 8.837], [3.332, 3.978, 11.359], [6.718, 2.449, 9.93], [8.884, 2.026, 5.873], [8.414, 7.812, 8.74], [9.402, 3.874, 7.782], [4.685, 5.792, 8.394], [0.396, 0.261, 5.748], [1.981, 3.793, 10.405], [3.19, 3.721, 12.959], [2.661, 4.949, 5.313], [9.754, 5.168, 8.687], [0.123, 4.007, 5.515], [2.655, 0.409, 15.551], [8.266, 2.845, 10.491], [7.301, 6.041, 14.896], [7.848, 7.208, 10.166], [7.172, 8.71, 6.196], [2.307, 1.854, 16.183], [3.724, 5.617, 11.407], [8.358, 9.813, 5.827], [4.127, 9.036, 5.702], [3.829, 6.07, 5.62], [2.122, 2.226, 5.32], [1.139, 8.097, 13.043], [5.281, 1.651, 10.133], [5.762, 9.239, 5.53], [9.364, 9.023, 9.301], [7.685, 4.318, 20.246], [9.238, 0.905, 19.597], [5.045, 4.921, 16.039], [4.157, 9.405, 22.414], [0.656, 5.524, 23.894], [2.404, 1.569, 23.518], [9.836, 3.649, 16.687], [7.653, 4.161, 22.424], [5.778, 5.777, 19.863], [2.406, 6.821, 23.522], [9.395, 5.572, 21.943], [7.657, 7.969, 23.949], [9.393, 0.321, 21.931], [0.655, 7.967, 23.945], [4.325, 9.736, 20.305], [0.655, 4.158, 22.42], [7.489, 9.44, 20.347], [3.082, 4.736, 18.058], [5.448, 8.71, 15.488], [5.908, 8.291, 22.134], [10.497, 9.118, 13.618], [2.404, 5.57, 21.939], [8.334, 3.049, 14.809], [6.778, 6.063, 16.831], [7.653, 2.716, 23.947], [7.655, 9.407, 22.415], [9.402, 3.045, 22.131], [9.426, 5.299, 19.376], [9.404, 8.291, 22.13], [0.654, 9.406, 22.416], [7.65, 0.274, 23.889], [7.727, 8.047, 16.892], [6.651, 9.954, 16.487], [0.675, 4.684, 20.358], [9.401, 1.57, 23.517], [5.903, 3.044, 22.133], [3.98, 8.334, 18.762], [5.906, 5.573, 21.941], [7.781, -0.013, 18.141], [5.331, 9.753, 18.027], [3.566, 9.182, 15.19], [7.518, 1.618, 20.314], [4.156, 0.271, 23.888], [2.407, 3.042, 22.128], [0.655, 2.714, 23.94], [8.329, 8.416, 18.84], [5.902, 0.322, 21.929], [4.156, 7.966, 23.945], [7.629, 6.706, 19.594], [2.405, 8.292, 22.13], [2.033, 7.308, 19.007], [5.907, 6.82, 23.527], [5.454, 7.013, 18.12], [4.372, 3.486, 17.496], [5.903, 1.567, 23.518], [8.39, 5.066, 17.408], [4.198, 4.332, 20.33], [0.647, 0.274, 23.887], [6.045, 0.286, 19.723], [5.874, 1.259, 15.818], [2.494, 5.461, 19.8], [6.072, 4.473, 18.227], [0.618, 1.61, 19.808], [2.267, 9.879, 18.791], [7.652, 5.524, 23.905], [9.404, 6.822, 23.526], [4.152, 2.714, 23.947], [4.155, 4.158, 22.421], [2.402, 0.319, 21.935], [2.982, 8.287, 16.864], [4.155, 5.524, 23.896], [8.275, 10.066, 15.021], [6.848, 1.064, 13.2], [4.115, 6.904, 20.214], [5.885, 3.86, 13.666], [8.837, 8.167, 14.48], [0.397, 7.243, 15.838], [2.575, 8.242, 13.763], [8.832, 2.512, 18.228], [2.528, 1.111, 19.737], [5.472, 2.05, 18.739], [5.126, 1.844, 14.058], [7.688, 4.611, 13.767], [0.295, 4.628, 17.963], [10.248, 4.796, 15.042], [7.98, 8.289, 12.595], [10.013, 9.583, 19.184], [7.144, 2.999, 19.038], [0.761, 2.251, 16.07], [0.916, 8.37, 17.719], [9.94, 7.136, 18.698], [4.303, 8.387, 11.535], [8.71, 1.514, 13.576], [4.155, 5.219, 14.229], [1.26, 8.372, 11.431]]}, "run_times": ["melt and quench of 2 cells with the learned potential PET-MAD, 64 runs (167 atoms): 2,151 to 11,276 s each on 4 vCPUs (AMD EPYC, Intel Xeon).", "r²SCAN relaxation, 127 runs (167 atoms): 520 to 3,984 s each on 16 vCPUs (AMD EPYC, Intel Xeon).", "HSE06 single point, 4 runs (167 atoms): 663 to 1,108 s each on 16 vCPUs (AMD EPYC, Intel Xeon)."]}